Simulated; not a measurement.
{"material": "I4₁md NbP(001) on Pnma Ru₄Si₃(001)", "family": "joints between two conductors", "design": {"substrate": "Ru4Si3", "film": "NbP", "fit": 1}, "method": "One abrupt interface between two stoichiometric slabs in vacuum, at 0 K, with the film strained to the substrate. Indices are on the axes of each space group's standard setting. Each crystal was relaxed beforehand in r²SCAN+rVV10 in VASP. The learned potential PET-MAD ranked its faces and endings, and with D3 chose the arrangement, and but for magnetic metals and some other magnets set the film's thinning and inner displacements and each slab's far face, which DFT holds as they are. On earlier builds of our DFT code (PAW, 480 eV, dipole correction), r²SCAN+rVV10 first relaxed up to 6 Å on each side of the interface, and the same atoms of each slab alone, for up to three pairs of endings. The reported pair is the one that then had the highest work of separation less the cost of its two cuts, which is the potential's less what the bare slabs gain in DFT. The (001) of NbP is cut with its metal outermost. Wherever its bare slab's outer plane isn't yet wholly of P, the method starts that slab again with its outer bilayer slid and turned over, so that each Nb lies over an atom of P in the next bilayer, and each P over one of Nb. The film is then joined to the substrate again. PET-MAD, with D3, tries 48 placings of the two relaxed slabs as rigid bodies, and r²SCAN+rVV10 relaxes the best. That cell ends 0.46 J/m² above the first, so the first is reported. In the reported joined cell, NbP's outer plane is still wholly of Nb. The other bare slab is the search's own, and may not be its lowest.", "check_against_measurements": {"summary": "The works were compared with published values for 30 pairs. The 6 pairs of solid elements, whose values rest on estimated surface energies, were 0.27 J/m² off (root mean square), but the 24 of a metal on a carbide, nitride or boride, mostly measured as liquid drops and then raised by 28% (the median by which the solid metals' calculated surface energies exceed their liquids' measured surface tensions), were 1.3 J/m² too high on average, and their differences hardly beat predicting none (1.15 against 1.26 J/m²). The work functions of 41 faces, nearly all of elements, were 0.31 eV off, and 0.11 eV too low on average. Works between other compounds, and the distance, are unchecked. About a fifth of the library was added after this comparison: most of its magnets, ordered alloys and semimetals, every crystal of over 24 atoms, and those with Pr, Nd or a noble gas.", "properties": {"work of separation": {"bar": "missed, with an error in a change of 1.18 J/m², against a bar of 0.45 and 1.44 for predicting no change", "least_change_taken_as_resolved": "1.45 J/m²"}, "contact potential": {"bar": "missed, with an error in a change of 0.41 eV, against a bar of 0.30 and 0.82 for predicting no change", "least_change_taken_as_resolved": "0.45 eV"}}}, "warnings": ["Only those faces of Ru₄Si₃ that have small cells were tried, so it may have one of lower energy.", "Nothing tests how far the two crystals would react in time, or whether this interface could be grown. Other faces, endings or oxygen contents can give very different values."], "caution": "Some of these results are doubtful; see the notes after them.", "substrate": {"formula": "Ru4Si3", "space_group": "Pnma", "lattice_lengths_A": [5.172, 4.007, 17.111], "face": "(001)", "cells_in_the_ending": 1, "outer_planes_before_relaxing": "RuSi, Ru at 1.0 Å, Si at 1.5 Å, Ru at 2.3 Å", "on_the_relaxed_bare_face": "each element's outermost atom lies at a depth of 0.0 Å for Si and 0.1 Å for Ru", "bare_work_function_eV": 4.57}, "film": {"formula": "NbP", "space_group": "I4_1md", "lattice_lengths_A": [3.334, 3.334, 11.399], "face": "(001)", "cells_in_the_ending": 1, "outer_planes_before_relaxing": "Nb, P at 0.9 Å, Nb at 2.8 Å", "on_the_relaxed_bare_face": "each element's outermost atom lies at a depth of 0.0 Å for P and 0.9 Å for Nb", "note": "The lattice lengths are the unstrained crystal's, and the bare levels the strained film's.", "bare_work_function_eV": 4.62}, "fit": "8 cells of NbP(001) on 4 of Ru₄Si₃(001), with [100] along [1-10], in 82.9 Å² and 192 atoms; the film is strained by −1.9% and −5.0% in the plane and +3.2% along its normal", "values": {"work_of_separation_J_per_m2": 3.13, "shortest_distance_across_A": 2.42, "contact_potential_eV": 0.05}, "standard_errors": {"work_of_separation_J_per_m2": 0.07, "contact_potential_eV": 0.04}, "definitions": {"work_of_separation_J_per_m2": "The energy to part the interface into two relaxed slabs, with the film still strained.", "shortest_distance_across_A": "The shortest distance between an atom of the substrate and one of the film.", "contact_potential_eV": "The film's work function less the substrate's, on the bare faces that join.", "standard_errors": "Rough allowances for tied endings, a field in a slab, charge in r²SCAN's bands or a semimetal's gap on the k-mesh. They aren't statistical, and leave out the method's own error."}, "search": ["the learned potential PET-MAD, with D3's dispersion, relaxed 30 placings of 3 pairs of endings, and has a work of separation of 4.63 J/m² for this one, against its own bare slabs", "Ru₄Si₃ ends, before relaxing and in one cell of its face, in RuSi, Ru at 1.0 Å, Si at 1.5 Å, Ru at 2.3 Å", "NbP ends, before relaxing and in one cell of its face, in Nb, P at 0.9 Å, Nb at 2.8 Å"], "other_endings": ["ranked 0.12 J/m² behind, before the first pair was started again, was the pair with Ru₄Si₃ ending in RuSi, RuSi at 1.1 Å, RuSi at 2.4 Å", "ranked 0.28 J/m² behind, before the first pair was started again, was the pair with Ru₄Si₃ ending in RuSi, RuSi at 1.3 Å, RuSi at 2.4 Å", "only the first pair of endings was started again, so the others' values aren't given", "another pair of endings tied with the first, in that ranking or in the potential's alone"], "bonding": "shortest distance across 2.42 Å (Nb–Si, the film's atom first); contacts within 1.17 times their covalent radii and 0.7 Å of both atoms' shortest: Nb–Si 10.9 per nm² at 2.42–3.20 Å, Nb–Ru 19.3 per nm² at 2.56–3.39 Å, P–Ru 2.4 per nm² at 2.70–2.93 Å", "structure": {"cell_A": [[4.007, 5.172, 0.0], [-8.014, 10.344, 0.0], [0.0, 0.0, 44.8]], "symbols": "Si Ru Ru Si Si Ru Ru Si Ru Ru Si Ru Ru Si Si Ru Ru Si Si Ru Ru Si Ru Ru Si Ru Ru Si Si Ru Ru Si Si Ru Ru Si Ru Ru Si Ru Ru Si Si Ru Ru Si Si Ru Ru Si Ru Ru Si Ru Ru Si Si Ru Ru Si Si Ru Ru Si Ru Ru Si Ru Ru Si Si Ru Ru Si Si Ru Ru Si Ru Ru Si Ru Ru Si Si Ru Ru Si Si Ru Ru Si Ru Ru Si Ru Ru Si Si Ru Ru Si Si Ru Ru Si Ru Ru Si Ru Ru Si P Nb P Nb P Nb P Nb P Nb P Nb P Nb P Nb P Nb P Nb P Nb P Nb P Nb P Nb P Nb P Nb P Nb P Nb P Nb P Nb P Nb P Nb P Nb P Nb P Nb P Nb P Nb P Nb P Nb P Nb P Nb P Nb P Nb P Nb P Nb P Nb P Nb P Nb P Nb P Nb", "substrate_atoms": 112, "positions_from_the_learned_potential_A": [[-3.0, 9.56, 7.25], [-3.01, 6.87, 7.27], [-1.0, 8.71, 8.32], [-1.0, 5.99, 8.23], [-3.01, 7.73, 9.48], [-3.01, 10.34, 9.6], [-1.0, 6.94, 10.54], [-1.0, 9.66, 10.84], [-3.0, 8.56, 11.74], [-3.01, 5.97, 12.21], [-1.0, 7.12, 13.0], [-1.0, 9.52, 13.43], [-3.01, 7.71, 14.42], [-3.01, 10.32, 14.47], [-1.0, 8.54, 15.67], [-1.0, 6.07, 15.73], [-3.01, 9.45, 16.75], [-3.01, 6.98, 16.82], [-1.02, 5.23, 17.98], [-0.96, 7.76, 18.05], [-3.05, 6.1, 19.01], [-3.03, 8.44, 19.6], [-0.98, 9.54, 20.23], [-1.02, 6.98, 20.74], [-3.03, 5.79, 21.39], [-3.04, 8.64, 22.13], [-1.19, 5.26, 22.9], [-0.95, 7.9, 22.87], [-7.01, 9.56, 7.25], [-3.01, 12.04, 7.27], [-5.01, 8.71, 8.32], [-1.0, 11.16, 8.23], [-3.01, 12.91, 9.48], [-7.01, 10.34, 9.6], [-5.01, 6.94, 10.54], [-5.01, 9.66, 10.84], [-3.0, 13.73, 11.74], [-3.01, 11.14, 12.21], [-5.01, 7.12, 13.0], [-5.01, 9.52, 13.43], [-3.01, 12.88, 14.42], [-7.01, 10.32, 14.47], [-5.01, 8.54, 15.67], [-1.0, 11.24, 15.73], [-7.01, 9.45, 16.75], [-3.01, 12.15, 16.82], [-1.0, 10.36, 17.99], [-5.04, 7.83, 18.06], [-3.02, 11.11, 19.07], [-2.95, 13.48, 19.58], [-5.06, 9.59, 20.35], [-5.04, 6.99, 20.67], [-3.01, 11.02, 21.58], [-3.09, 13.66, 22.24], [-0.9, 10.39, 22.74], [-5.03, 7.66, 22.87], [1.0, 4.39, 7.25], [1.0, 1.69, 7.27], [-5.01, 13.88, 8.32], [-5.01, 11.16, 8.23], [1.0, 2.56, 9.48], [1.0, 5.17, 9.6], [-5.01, 12.12, 10.54], [3.01, 4.48, 10.84], [1.0, 3.39, 11.74], [-7.01, 11.14, 12.21], [-5.01, 12.29, 13.0], [3.01, 4.35, 13.43], [1.0, 2.54, 14.42], [1.0, 5.15, 14.47], [-5.01, 13.71, 15.67], [-5.01, 11.24, 15.73], [1.0, 4.28, 16.75], [1.0, 1.8, 16.82], [-5.01, 10.34, 18.01], [-4.97, 13.0, 18.04], [-6.97, 11.21, 19.02], [1.01, 3.27, 19.24], [3.26, 4.43, 20.29], [-5.07, 12.19, 20.64], [-6.98, 10.85, 21.59], [0.97, 3.91, 21.5], [-4.96, 10.68, 23.02], [-5.43, 13.15, 22.67], [-3.0, 4.39, 7.25], [1.0, 6.87, 7.27], [-1.0, 3.53, 8.32], [3.0, 5.99, 8.23], [1.0, 7.73, 9.48], [-3.01, 5.17, 9.6], [-1.0, 1.77, 10.54], [-1.0, 4.48, 10.84], [1.0, 8.56, 11.74], [1.0, 5.97, 12.21], [-1.0, 1.94, 13.0], [-1.0, 4.35, 13.43], [1.0, 7.71, 14.42], [-3.01, 5.15, 14.47], [-1.0, 3.37, 15.67], [3.01, 6.07, 15.73], [-3.01, 4.28, 16.75], [1.0, 6.98, 16.82], [3.02, 5.2, 18.0], [-1.05, 2.59, 18.04], [1.01, 5.83, 19.2], [0.95, 8.22, 19.54], [-1.25, 4.4, 20.18], [-0.91, 1.83, 20.68], [1.01, 6.19, 21.92], [1.13, 8.53, 22.11], [3.01, 5.29, 23.0], [-0.58, 2.75, 22.72], [0.92, 2.61, 37.55], [0.67, 4.87, 36.57], [-5.84, 11.98, 34.63], [1.92, 3.9, 33.61], [-6.84, 10.69, 31.69], [0.92, 2.61, 30.68], [-0.08, 1.31, 28.76], [-0.32, 3.57, 27.75], [0.92, 2.6, 25.77], [0.68, 4.84, 24.68], [2.92, 5.2, 37.55], [-1.33, 2.29, 36.57], [-3.84, 14.57, 34.63], [-0.08, 1.31, 33.61], [-4.84, 13.28, 31.69], [2.93, 5.19, 30.68], [1.92, 3.9, 28.76], [1.68, 6.15, 27.75], [2.9, 5.2, 25.76], [-1.42, 2.3, 24.95], [0.42, 7.14, 37.55], [0.17, 9.4, 36.57], [1.67, 6.16, 34.63], [1.42, 8.42, 33.61], [0.67, 4.87, 31.69], [0.42, 7.13, 30.68], [-0.57, 5.83, 28.77], [-0.83, 8.1, 27.78], [0.36, 7.06, 25.84], [0.2, 9.37, 24.86], [-1.59, 4.55, 37.55], [-1.84, 6.81, 36.57], [-0.33, 3.58, 34.63], [-0.58, 5.84, 33.61], [-1.33, 2.29, 31.69], [-1.58, 4.55, 30.68], [1.43, 8.41, 28.76], [-2.83, 5.51, 27.79], [-1.55, 4.59, 25.83], [-1.9, 6.84, 24.95], [-2.09, 9.07, 37.55], [-2.34, 11.34, 36.57], [-0.83, 8.1, 34.63], [-1.08, 10.36, 33.61], [-1.83, 6.81, 31.69], [-2.08, 9.07, 30.68], [-3.08, 7.78, 28.77], [-3.34, 10.05, 27.79], [-2.04, 9.16, 25.87], [-2.33, 11.4, 24.77], [-4.09, 6.49, 37.55], [-4.34, 8.75, 36.57], [-2.84, 5.51, 34.63], [-3.09, 7.78, 33.61], [0.17, 9.4, 31.69], [-4.09, 6.49, 30.68], [-1.08, 10.36, 28.77], [-5.34, 7.46, 27.8], [-4.13, 6.44, 25.88], [-4.27, 8.77, 24.99], [-4.59, 11.01, 37.55], [-4.84, 13.28, 36.57], [-3.34, 10.04, 34.63], [-3.59, 12.3, 33.61], [-4.34, 8.75, 31.69], [-4.59, 11.01, 30.68], [-5.6, 9.73, 28.77], [-5.84, 11.98, 27.74], [-4.58, 11.01, 25.8], [-4.74, 13.28, 24.98], [-2.59, 13.6, 37.55], [-6.84, 10.69, 36.57], [-5.34, 7.45, 34.63], [-5.59, 9.72, 33.61], [-2.33, 11.34, 31.69], [-2.58, 13.6, 30.68], [-3.6, 12.32, 28.76], [-3.85, 14.58, 27.76], [-6.53, 8.46, 25.87], [-6.86, 10.65, 24.75]], "relaxed_positions_A": [[-3.0, 9.56, 7.25], [-3.01, 6.87, 7.27], [-1.0, 8.71, 8.32], [-1.0, 5.99, 8.23], [-3.01, 7.73, 9.48], [-3.01, 10.34, 9.6], [-1.0, 6.94, 10.54], [-1.0, 9.66, 10.84], [-3.0, 8.56, 11.74], [-3.01, 5.97, 12.21], [-1.0, 7.12, 13.0], [-1.0, 9.52, 13.43], [-3.01, 7.71, 14.42], [-3.01, 10.32, 14.47], [-1.0, 8.54, 15.67], [-1.0, 6.07, 15.73], [-3.01, 9.45, 16.75], [-3.01, 6.98, 16.82], [-1.02, 5.21, 17.98], [-0.93, 7.74, 18.05], [-3.04, 6.11, 19.0], [-3.02, 8.43, 19.67], [-0.94, 9.54, 20.24], [-1.05, 6.98, 20.77], [-3.01, 5.74, 21.34], [-3.01, 8.71, 22.15], [-1.29, 5.21, 22.91], [-0.97, 7.86, 22.94], [-7.01, 9.56, 7.25], [-3.01, 12.04, 7.27], [-5.01, 8.71, 8.32], [-1.0, 11.16, 8.23], [-3.01, 12.91, 9.48], [-7.01, 10.34, 9.6], [-5.01, 6.94, 10.54], [-5.01, 9.66, 10.84], [-3.0, 13.73, 11.74], [-3.01, 11.14, 12.21], [-5.01, 7.12, 13.0], [-5.01, 9.52, 13.43], [-3.01, 12.88, 14.42], [-7.01, 10.32, 14.47], [-5.01, 8.54, 15.67], [-1.0, 11.24, 15.73], [-7.01, 9.45, 16.75], [-3.01, 12.15, 16.82], [-1.01, 10.36, 17.99], [-5.05, 7.84, 18.06], [-3.03, 11.09, 19.08], [-2.95, 13.43, 19.67], [-5.07, 9.58, 20.38], [-5.03, 6.99, 20.7], [-2.95, 11.02, 21.6], [-3.06, 13.57, 22.34], [-0.77, 10.35, 22.78], [-4.93, 7.57, 22.91], [1.0, 4.39, 7.25], [1.0, 1.69, 7.27], [-5.01, 13.88, 8.32], [-5.01, 11.16, 8.23], [1.0, 2.56, 9.48], [1.0, 5.17, 9.6], [-5.01, 12.12, 10.54], [3.01, 4.48, 10.84], [1.0, 3.39, 11.74], [-7.01, 11.14, 12.21], [-5.01, 12.29, 13.0], [3.01, 4.35, 13.43], [1.0, 2.54, 14.42], [1.0, 5.15, 14.47], [-5.01, 13.71, 15.67], [-5.01, 11.24, 15.73], [1.0, 4.28, 16.75], [1.0, 1.8, 16.82], [-5.01, 10.32, 18.03], [-4.98, 12.99, 18.07], [-6.98, 11.21, 19.03], [0.99, 3.24, 19.32], [3.25, 4.41, 20.34], [-5.09, 12.17, 20.7], [-6.96, 10.78, 21.63], [0.94, 3.92, 21.57], [-4.82, 10.89, 23.18], [-5.45, 13.21, 22.72], [-3.0, 4.39, 7.25], [1.0, 6.87, 7.27], [-1.0, 3.53, 8.32], [3.0, 5.99, 8.23], [1.0, 7.73, 9.48], [-3.01, 5.17, 9.6], [-1.0, 1.77, 10.54], [-1.0, 4.48, 10.84], [1.0, 8.56, 11.74], [1.0, 5.97, 12.21], [-1.0, 1.94, 13.0], [-1.0, 4.35, 13.43], [1.0, 7.71, 14.42], [-3.01, 5.15, 14.47], [-1.0, 3.37, 15.67], [3.01, 6.07, 15.73], [-3.01, 4.28, 16.75], [1.0, 6.98, 16.82], [3.02, 5.17, 18.02], [-1.05, 2.57, 18.05], [1.01, 5.78, 19.25], [0.97, 8.16, 19.61], [-1.23, 4.39, 20.19], [-0.9, 1.81, 20.7], [0.97, 6.18, 21.99], [1.12, 8.5, 22.1], [3.02, 5.29, 22.99], [-0.59, 2.71, 22.77], [0.87, 2.56, 37.69], [0.63, 4.82, 36.71], [-5.89, 11.93, 34.77], [1.88, 3.85, 33.75], [-6.88, 10.64, 31.82], [0.88, 2.56, 30.81], [-0.12, 1.27, 28.89], [-0.37, 3.53, 27.85], [0.88, 2.55, 25.87], [0.67, 4.76, 24.71], [2.88, 5.15, 37.69], [-1.38, 2.24, 36.71], [-3.88, 14.52, 34.77], [-0.12, 1.26, 33.75], [-4.88, 13.23, 31.82], [2.88, 5.15, 30.81], [1.87, 3.85, 28.89], [1.63, 6.11, 27.87], [2.87, 5.16, 25.91], [-1.44, 2.23, 25.02], [0.37, 7.09, 37.69], [0.13, 9.35, 36.71], [1.63, 6.11, 34.77], [1.38, 8.38, 33.75], [0.63, 4.82, 31.82], [0.38, 7.09, 30.81], [-0.62, 5.78, 28.9], [-0.87, 8.05, 27.88], [0.32, 6.99, 25.91], [0.13, 9.3, 24.93], [-1.63, 4.5, 37.69], [-1.88, 6.76, 36.71], [-0.38, 3.53, 34.77], [-0.62, 5.79, 33.75], [-1.38, 2.24, 31.82], [-1.63, 4.5, 30.81], [1.38, 8.38, 28.89], [-2.87, 5.47, 27.88], [-1.58, 4.53, 25.89], [-1.95, 6.79, 25.0], [-2.13, 9.03, 37.69], [-2.38, 11.29, 36.71], [-0.88, 8.05, 34.77], [-1.13, 10.32, 33.75], [-1.88, 6.76, 31.82], [-2.13, 9.03, 30.81], [-3.12, 7.73, 28.9], [-3.39, 10.0, 27.87], [-2.1, 9.1, 25.94], [-2.34, 11.36, 24.81], [-4.13, 6.44, 37.69], [-4.38, 8.7, 36.71], [-2.88, 5.47, 34.77], [-3.13, 7.73, 33.75], [0.13, 9.35, 31.82], [-4.13, 6.44, 30.81], [-1.12, 10.31, 28.9], [-5.38, 7.41, 27.91], [-4.18, 6.41, 25.97], [-4.36, 8.74, 25.02], [-4.64, 10.97, 37.69], [-4.88, 13.23, 36.71], [-3.38, 9.99, 34.77], [-3.63, 12.26, 33.75], [-4.38, 8.7, 31.82], [-4.63, 10.96, 30.81], [-5.64, 9.68, 28.9], [-5.89, 11.93, 27.85], [-4.61, 11.0, 25.87], [-4.77, 13.27, 25.04], [-2.63, 13.55, 37.69], [-6.89, 10.64, 36.71], [-5.38, 7.41, 34.77], [-5.63, 9.67, 33.75], [-2.38, 11.29, 31.82], [-2.63, 13.55, 30.81], [-3.64, 12.26, 28.9], [-3.89, 14.53, 27.89], [-6.57, 8.41, 25.98], [-6.92, 10.6, 24.82]], "largest_force_eV_per_A": 0.045}, "notes_on_the_results": {"warnings": ["Alone, the slab of NbP has rearranged, moving an atom of Nb by 2.0 Å. Its bare levels are that slab's, and the work is measured against it.", "The new slab is one more start, and not a search of the face's reconstructions, and the second joined cell is one more placing. A lower joined cell would have a higher work, and could have another line-up and dipole. The comparison with measurements had each search's own bare slabs and joined cell, so it doesn't test a work that is found this way.", "The pairs of endings were ranked before this one was started again, and another could come first if it were too. The standard errors don't allow for that."]}, "run_times": ["structure search with the learned potential PET-MAD and D3 (192 atoms): 292 s on 16 vCPUs (AMD EPYC).", "r²SCAN+rVV10 relaxation of a slab in our DFT code, 7 runs (80 to 192 atoms): 229 to 2,490 s each on 16 vCPUs (Intel Xeon).", "r²SCAN+rVV10 single point of a slab in our DFT code, 3 runs (192 atoms): 304 to 723 s each on 60 vCPUs (AMD EPYC).", "r²SCAN+rVV10 single point of a slab in our DFT code, 4 runs (80 to 112 atoms): 123 to 379 s each on 16 vCPUs (Intel Xeon).", "r²SCAN+rVV10 single point of a slab in our DFT code, 2 runs (192 atoms): 265 to 460 s each on 32 vCPUs (AMD EPYC).", "r²SCAN+rVV10 single point of a slab in our DFT code, 3 runs (80 to 112 atoms): 119 to 160 s each on 16 vCPUs (AMD EPYC, Intel Xeon).", "r²SCAN+rVV10 relaxation of a slab in our DFT code (80 atoms): 224 s on 16 vCPUs (Intel Xeon).", "search of a film's placings with the learned potential PET-MAD and D3 (192 atoms): 79 s on 16 vCPUs (AMD EPYC).", "r²SCAN+rVV10 relaxation of a slab in our DFT code (192 atoms): 906 s on 32 vCPUs (Intel Xeon)."]}